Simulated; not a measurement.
{"formula": "Hf2Rh3Ir3", "space_group": "Pmmm", "property": "optical response and colour of a metal", "method": {"name": "r²SCAN", "program": "dft", "known_error": "In our tests on 21 metals, its reflectance near 633 nm missed the measured one by 4 percentage points in the median, but by 19 to 28 in copper, TiN and AuAl₂, and in an earlier test by 38 in VN."}, "notes": ["The spectrum is that of independent particles, without local fields or spin–orbit coupling. The free electrons' damping isn't calculated, but taken as 0.1 eV. The transitions between bands are smeared by 0.1 eV, and their lifetimes, which would smooth peaks and dips, are left out.", "A reflectance is a flat surface's at normal incidence, and the colour is that of its mirror reflection in daylight. They and ε are means over polarisations. The film is free-standing and has that mean ε, and the sunlight is AM1.5G. The sphere is far smaller than the wavelength, and a value for a range is a mean over photon energy. The dip is the lowest clear local minimum from 390 to 750 nm, and its place is only rough.", "The lowest plasmon is taken as the first energy at which ε₁ rises through zero with an ε₂ under 2, or under 5 if that zero is sharp."], "values": {"unscreened_plasma_energy_of_free_electrons_eV": 5.81, "least_unscreened_plasma_energy_over_polarisations_eV": 5.64, "polarisation_of_plasmon_and_onset": "none, as they are those of the mean ε", "lowest_plasmon_eV": null, "interband_onset_eV": null, "reflectance_percent": {"450 nm": 49, "550 nm": 54, "633 nm": 58, "650 nm": 59}, "permittivity_at_633_nm": {"ε1": -3.5, "ε2": 22}, "dip_in_reflectance": {"wavelength_nm": 490, "reflectance_percent": 40}, "interband_ε2": {"0.5 eV": 38, "0.75 eV": 37, "1 eV": 43, "1.25 eV": 43, "1.5 eV": 30, "2 eV": 21, "3 eV": 26, "5 eV": 14}, "plasmonic_quality_−ε1/ε2_at_633_nm": 0.16, "colour_CIELAB": {"L*": 77, "a*": 7, "b*": 5, "C*": 9}, "sunlight_absorbed_by_an_opaque_piece_percent": 38, "daylight_through_a_10_nm_film_percent": 26, "width_of_hyperbolic_range_eV": 0.0, "absorption_of_a_small_sphere_in_water_um2_per_um3": {"400 to 700 nm": 12, "700 to 1350 nm": 4.0}, "mean_interband_ε2_from_800_to_2500_nm": 39}, "structure": {"cell": {"a": 3.923, "b": 3.941, "c": 7.847}, "sites": [["Hf", "2q", 0, 0, 0.2494], ["Rh", "1b", 0.5, 0, 0], ["Rh", "1d", 0.5, 0, 0.5], ["Rh", "1e", 0, 0.5, 0], ["Ir", "1g", 0, 0.5, 0.5], ["Ir", "2t", 0.5, 0.5, 0.2505]], "relaxed_in": "r²SCAN", "starting_structure": "a calculated one from the Alexandria database"}, "ground_state": {"method": "r²SCAN", "program": "dft", "energy_above_hull_meV_per_atom": 1, "magnetic_order": "none"}, "notes_on_the_results": {"notes": ["The free electrons' plasma energy is 5.81 eV (5.9 along a, 5.6 along b and 5.9 along c). The mean ε₁ first rises through zero at 2.35 eV, but with an ε₂ of 14 that is too damped to count as a plasmon. The mean ε has no plasmon up to 24 eV.", "Up to 8 eV, the mean ε₂ of the transitions between bands has local peaks of 26 at 3.0 eV and 25 at 4.0 eV. It is already over 1 at 0.3 eV, the lowest energy that is looked at, so no onset is given.", "Between 0.5 and 5 eV, a small sphere of it in water absorbs with its most prominent peak at 2.37 eV, where its cross-section for each volume is 17 μm² per μm³ and ε is 0.10 + 13i for the polarisation that absorbs most. By 5 eV that cross-section has risen further, to 34. The sphere's plasmon needs ε₁ near −3.5 and a small ε₂.", "From 3.66 eV to 4.04 eV, ε₁ is negative for one polarisation and positive for another, and that is the widest of several such stretches. But to count as hyperbolic it has to be larger in size than ε₂ in both, and no such range is 0.05 eV wide. Within that stretch it comes nearest at 3.95 eV, where ε is −0.95 + 26i along a, −3.6 + 22i along b and 4.7 + 27i along c."]}, "run_times": {"this_property": ["r²SCAN single point with independent-particle optics (8 atoms, 486 k-points, 157 bands, k·p interpolation between the k-points): 3.8 min on 4 vCPUs (AMD EPYC)."]}}